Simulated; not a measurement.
{"formula": "Ag2VO2(AsO4)", "space_group": "P-1", "property": "vacancy", "of": {"defect": "Ag vacancy", "site": ["Ag", "2i", 0.1098, 0.3851, 0.2106], "charge": 0}, "method": {"name": "r²SCAN supercell, relaxed in a fixed cell", "program": "dft", "known_error": "In 25 pure metals the vacancy's energy was 0.3 eV from the measured one on average and up to 1.1 eV off, and five vacancies other than O's in compounds with a gap were 0.2 to 1.1 eV too low; no alloy or metallic compound was checked, and of magnetic compounds only two oxides, whose O vacancies were 0.3 and 0.9 eV too high."}, "notes": ["It is in a supercell of 120 atoms that repeats every 12.8 Å.", "In the compound the chemical potential of Ag is at most its element's, and wherever it is lower, the vacancy costs less by as much.", "Only the neutral defect was calculated, though in a crystal with a gap a charged one may cost less.", "An element's sites are numbered in the order in which the structure lists them.", "The remaining notes are on the crystal's structure and ground state.", "r²SCAN puts Cu's and Ag's filled d levels too high, so such a compound's gap is typically 0.8 to 1.5 eV too narrow, and can close."], "caution": "Some of these results are doubtful; see the notes after them.", "values": {"formation_energy_with_its_atom_put_in_its_element_eV": 1.13, "the_same_with_no_atom_moved_eV": 1.5, "element_as": "fcc Ag (space group Fm-3m)", "change_of_net_moment_muB": 0.9}, "structure": {"cell": {"a": 6.424, "b": 6.376, "c": 7.098, "alpha": 92.69, "beta": 115.85, "gamma": 89.47}, "sites": [["Ag", "2i", 0.1098, 0.3851, 0.2106], ["Ag", "2i", 0.3136, 0.5956, 0.6514], ["V", "2i", 0.1196, 0.08, 0.7296], ["As", "2i", 0.3461, 0.8504, 0.1906], ["O", "2i", 0.0022, 0.7952, 0.4999], ["O", "2i", 0.1653, 0.9966, 0.2579], ["O", "2i", 0.2103, 0.2685, 0.9083], ["O", "2i", 0.2259, 0.8114, 0.926], ["O", "2i", 0.3963, 0.6191, 0.3075], ["O", "2i", 0.4075, 0.0053, 0.7201]], "relaxed_in": "r²SCAN", "starting_structure": "a calculated one from the Materials Project"}, "ground_state": {"method": "r²SCAN", "program": "dft", "energy_above_hull_meV_per_atom": 1, "magnetic_order": "none"}, "notes_on_the_results": {"notes": ["Of the sites that DFT relaxed, the cheapest is Ag1.", "Relaxing moves the nearest atoms: 4 O by between 0.06 Å inwards and 0.05 Å outwards. The distances that shorten by 0.4 Å or more, to under 3.6 Å, are 1 Ag–O from 3.07 to 2.36 Å and 1 Ag–O from 4.06 to 3.59 Å. One further Ag atom moves by 0.9 Å.", "The crystal's gap in r²SCAN is 1.70 eV, and the vacancy leaves 1.0 holes in the valence band or near it.", "Many real oxides, nitrides and halides trap a hole on one or two anions beside a cation's vacancy, and a functional without exact exchange tends to spread it. So such a vacancy's empty levels may lie much deeper in the gap, and nothing here shows that it is a shallow acceptor.", "A learned potential (PET-OMat) gave DFT its first guesses. It also pushed the atoms around this vacancy to look for other minima, and the lowest that it reached in that way led DFT to the same energy as another starting structure. From the undistorted crystal, DFT reached the same energy. Also relaxed: Ag2, at the same energy (its largest move is Ag's 2.18 Å and its shortest new contact is Ag–O at 2.19 Å).", "The remaining notes are on the crystal's structure and ground state.", "The crystal's relaxation moved far from the starting structure."]}, "run_times": {"this_property": ["The learned potential PET-OMat, relaxations of a supercell with a vacancy (119 atoms, 2 defect positions): 13 min on 16 vCPUs (AMD EPYC).", "r²SCAN relaxation in a fixed cell, 13 runs (8 k-points): from 2.7 min (120 atoms, 11 steps) to 5.0 min (119 atoms, spin-polarised, 7 steps) on 16 vCPUs (AMD EPYC), summing to 52 min.", "r²SCAN single point, 20 runs (119 atoms, spin-polarised): from 1.7 min (8 k-points) to 2.9 min (12 k-points) on 16 vCPUs, summing to 44 min.", "r²SCAN single point, 2 runs (20 atoms): 9 s (48 k-points) and 26 s (72 k-points) on 4 vCPUs.", "Together these used 29 vCPU-hours.", "Its runs, timed or not, include those on the perfect crystal, but not any shared ones behind its element's energy."]}}